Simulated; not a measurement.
{"formula": "Ca3Pt3Ge", "space_group": "C2/m", "property": "plasma frequency and Fermi velocity", "method": {"name": "r²SCAN", "program": "The DFT code and BoltzTraP2 26.3.1", "known_error": "In our tests on 28 metals, its plasma frequencies missed the measured ones by 13% in the median and were mostly too high, most of all in the magnets Fe and FeSn, at 1.7 and 2.6 times the measured."}, "notes": ["BoltzTraP2 interpolated the bands from 614 irreducible k-points. The sums over the Fermi surface are at 300 K, without spin–orbit coupling. The plasma frequency is Drude's, unscreened. All electrons are taken to have one mean free path λ, which isn't calculated. Correlations that make electrons heavier are left out."], "structure": {"cell": {"a": 10.56, "b": 4.251, "c": 14.641, "beta": 110.29}, "sites": [["Ca", "4i", 0.0218, 0, 0.3808], ["Ca", "4i", 0.1043, 0, 0.9251], ["Ca", "4i", 0.2497, 0, 0.2249], ["Pt", "4i", 0.3574, 0, 0.4566], ["Pt", "4i", 0.3859, 0, 0.9217], ["Pt", "4i", 0.4462, 0, 0.7589], ["Ge", "4i", 0.264, 0, 0.5988]], "relaxed_in": "r²SCAN", "starting_structure": "a calculated one from the Alexandria database"}, "values": {"plasma_frequency_eV": 3.27, "rms_fermi_velocity_1e5_m_per_s": 4.78, "resistivity_times_mean_free_path_1e-16_ohm_m2": 23.8, "lowest_plasma_frequency_eV": 2.24, "highest_plasma_frequency_eV": 3.97, "resistivity_times_mean_free_path_along_best_axis_1e-16_ohm_m2": 18.0, "resistivity_times_mean_free_path_along_worst_axis_1e-16_ohm_m2": 44.8}, "ground_state": {"method": "r²SCAN", "program": "dft", "energy_above_hull_meV_per_atom": 68, "magnetic_order": "none"}, "notes_on_the_results": {"notes": ["The plasma frequency is 3.97 eV at 5° from the normal to the ab plane, 3.37 along b and 2.24 at 5° from a, with a root mean square of 3.27. On their own k-mesh, these sums have 0.40 states per eV and atom at the Fermi level.", "The resistivity times λ is 18.0 × 10⁻¹⁶ Ω m² at 3° from the normal to the ab plane, 20.9 along b and 44.8 at 3° from a, with a harmonic mean of 23.8."]}, "run_times": {"this_property": ["r²SCAN single point with band energies, 5 runs (14 atoms, 144 k-points): from 33 s (bands at 82 k-points) to 1.8 min (bands at 320 k-points) on 16 vCPUs (Intel Xeon), summing to 6.5 min.", "BoltzTraP2, band interpolation and Boltzmann transport, 3 runs (14 atoms, 7 bands): from 3 s (82 irreducible k-points) to 4 s (614 irreducible k-points) on 4 vCPUs (AMD EPYC), summing to 11 s.", "Together these used 1.8 vCPU-hours."]}}